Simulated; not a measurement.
{"formula": "BaGa2Te4", "space_group": "Cccm", "property": "Seebeck coefficient against doping and temperature", "of": {"carriers": "holes"}, "method": {"name": "Boltzmann equation at a constant relaxation time, on HSE06's bands with spin–orbit coupling, as our own script fitted them to its levels and r²SCAN's", "program": "The DFT code and BoltzTraP2 26.3.1", "known_error": "In our tests on 16 doped crystals with gaps under 1 eV in r²SCAN, it missed 66 measured coefficients by 20 μV/K in the median, and nine in ten by under 70. Our checks add no k-points between the lines that a note describes, so a value can occasionally be off by several times what they show, above all where many bands cross near an edge, as in a supercell."}, "notes": ["Each mass is that of one parabolic band with as many holes and the same conductivity or Seebeck coefficient. Those are of the holes alone, and count the undoped crystal's own among them.", "The values without an axis are for grains of all orientations side by side.", "While one sign of carrier conducts, the coefficient depends on how the relaxation time changes with energy, and not on its length. The second set of values has scattering in proportion to the density of states, which in doped crystals missed measurements by more, nearly always falling short, and sometimes had the wrong sign.", "The highest power factor is sought among the dopings of 10¹⁷ to 10²¹ per cm³ that give the coefficient the carriers' own sign, and leave the Fermi level within 0.5 eV of the gap.", "Doping only moves the Fermi level in the static crystal's bands, which is crude at 10²¹ per cm³. Phonon drag and polarons are left out, and whether the crystal can be so doped or so heated isn't calculated.", "The remaining notes are on the crystal's structure and ground state.", "Without spin–orbit coupling, a narrow gap in r²SCAN+rVV10 of a compound of Sb, Te, Hg or Tl can be too wide as well as too narrow.", "With spin–orbit coupling a gap in r²SCAN+rVV10 is usually too narrow, so it needn't be nearer the real one than the gap without."], "caution": "Some of these results are doubtful; see the notes after them.", "structure": {"cell": {"a": 6.743, "b": 12.023, "c": 12.06}, "sites": [["Ba", "4a", 0, 0, 0.25], ["Ga", "8l", 0.0007, 0.2551, 0], ["Te", "8k", 0.25, 0.25, 0.1686], ["Te", "8l", 0.2433, 0.9186, 0]], "relaxed_in": "r²SCAN+rVV10", "starting_structure": "a calculated one from the Alexandria database"}, "values": {"net_doping_per_cm3": [1e+18, 1e+19, 1e+20, 1e+21], "seebeck_coefficient_microvolt_per_K": {"300 K": [461, 275, 132, 42], "600 K": [594, 398, 216, 78], "900 K": [604, 461, 270, 104]}, "seebeck_coefficient_with_scattering_by_density_of_states_microvolt_per_K": {"300 K": [345, 163, 64, 19], "600 K": [488, 295, 135, 42], "900 K": [234, 368, 191, 60]}, "seebeck_coefficient_by_axis_microvolt_per_K": {"a": {"300 K": [437, 252, 124, 42], "600 K": [582, 387, 211, 78], "900 K": [614, 456, 267, 105]}, "b": {"300 K": [492, 301, 139, 43], "600 K": [607, 410, 223, 77], "900 K": [600, 466, 274, 102]}, "c": {"300 K": [503, 311, 139, 42], "600 K": [606, 409, 220, 78], "900 K": [587, 464, 271, 104]}}, "conductivity_over_relaxation_time_1e18_per_ohm_m_s": {"300 K": [0.047, 0.44, 3.6, 28], "600 K": [0.036, 0.35, 3.3, 28], "900 K": [0.033, 0.31, 3.0, 26]}, "conductivity_over_relaxation_time_by_axis_1e18_per_ohm_m_s": {"a": {"300 K": [0.083, 0.76, 5.2, 40], "600 K": [0.054, 0.53, 4.8, 39], "900 K": [0.048, 0.46, 4.4, 37]}, "b": {"300 K": [0.032, 0.31, 2.9, 25], "600 K": [0.028, 0.28, 2.7, 24], "900 K": [0.028, 0.26, 2.6, 22]}, "c": {"300 K": [0.026, 0.26, 2.6, 20], "600 K": [0.024, 0.24, 2.4, 20], "900 K": [0.024, 0.22, 2.2, 19]}}, "undoped_seebeck_coefficient_microvolt_per_K": {"600 K": -408, "900 K": -291}, "undoped_seebeck_coefficient_with_scattering_by_density_of_states_microvolt_per_K": {"600 K": -784, "900 K": -548}, "undoped_seebeck_coefficient_by_axis_microvolt_per_K": {"a": {"600 K": -255, "900 K": -194}, "b": {"600 K": -479, "900 K": -330}, "c": {"600 K": -533, "900 K": -372}}, "undoped_conductivity_over_relaxation_time_1e18_per_ohm_m_s": {"600 K": 0.00035, "900 K": 0.015}, "undoped_conductivity_over_relaxation_time_by_axis_1e18_per_ohm_m_s": {"a": {"600 K": 0.00041, "900 K": 0.017}, "b": {"600 K": 0.00032, "900 K": 0.014}, "c": {"600 K": 0.00032, "900 K": 0.013}}, "undoped_carriers_of_each_sign_per_cm3": {"600 K": 2500000000000000.0, "900 K": 1.1e+17}, "fermi_level_below_the_valence_band_top_eV": {"300 K": [-0.07, 0.0, 0.08, 0.29], "600 K": [-0.21, -0.09, 0.04, 0.28], "900 K": [-0.38, -0.2, -0.01, 0.26]}, "conductivity_mass_in_electron_masses": {"300 K": [0.6, 0.64, 0.79, 0.99], "600 K": [0.79, 0.8, 0.85, 1.0], "900 K": [0.89, 0.9, 0.92, 1.1]}, "seebeck_mass_in_electron_masses": {"300 K": [0.78, 0.83, 1.1, 1.4], "600 K": [1.1, 1.1, 1.2, 1.3], "900 K": [1.2, 1.2, 1.2, 1.3]}, "highest_power_factor_over_relaxation_time_1e10_W_per_m_K2_s": {"300 K": 6.4, "600 K": 19, "900 K": 32}, "doping_at_that_power_factor_per_cm3": {"300 K": 2e+20, "600 K": 4e+20, "900 K": 5e+20}, "seebeck_coefficient_at_that_power_factor_microvolt_per_K": {"300 K": 102, "600 K": 126, "900 K": 150}, "gap_of_these_bands_eV": 0.95}, "ground_state": {"method": "r²SCAN+rVV10", "program": "dft", "energy_above_hull_meV_per_atom": 0, "magnetic_order": "none"}, "notes_on_the_results": {"notes": ["The bands are r²SCAN's, corrected by a fit to HSE06's own levels at 48 k-points. Near the edges the fit misses a point that is left out of it by about 10 meV, on average.", "The bands have a gap of 0.95 eV, against a gap of 0.61 eV in r²SCAN with spin–orbit coupling. HSE06 was made self-consistent on a thin k-mesh, which can widen a narrow gap by about 0.05 eV.", "The sums count the calculated bands' states within 1.2 eV of the band edges, with BoltzTraP2's limit on the Fermi function's argument (fd._FD_XMAX) set to 60. For the second set, our script finds the mean squared velocity at each energy in bins of 0.005 meV, on up to eight randomly shifted k-meshes.", "BoltzTraP2 interpolated the bands from 446 k-points that symmetry leaves distinct, and misses further points near the edges by about 1 meV. The crystal's lattice planes lie up to 12.1 Å apart, so each k-point near a band edge was put on a line of 12 across the zone, at right angles to those planes. As a check, the sums were repeated with lines of half as many, and with a Fourier series that is smoother from one line to the next, each time with other random shifts. That changes the given tables of Seebeck coefficients and conductivities by 2% or less, with a coefficient's size taken as at least 86 μV/K and at most 500.", "The undoped crystal's own electrons and holes change the coefficient by 10 μV/K or more up to 10¹⁸ per cm³ at 900 K, and the second set's often at heavier doping and lower temperature too. Those values hang on the gap, and on giving electrons and holes the same relaxation time.", "The undoped values hang on the gap, and the coefficient above all on the assumption that electrons and holes have the same relaxation time. At 600 K they hold only for a perfect crystal, since a real one's defects can outnumber so few carriers. At 300 K so few carriers cross the gap that they aren't given."]}, "run_times": {"this_property": ["r²SCAN single point, 2 runs (14 atoms): 17 s (24 k-points) and 35 s (108 k-points) on 4 vCPUs (AMD EPYC).", "r²SCAN single point with band energies (14 atoms, 48 k-points, bands at 56 k-points): 15 s on 16 vCPUs (AMD EPYC).", "r²SCAN single point with band energies (14 atoms, 48 k-points, bands at 21 k-points): 31 s on 4 vCPUs (AMD EPYC).", "r²SCAN+SOC single point with band energies, 6 runs (14 atoms, 48 k-points): from 26 s (bands at 6 k-points) to 69 s (bands at 51 k-points) on 16 vCPUs, summing to 5.4 min.", "Gaussian-process model of a hybrid's correction to the bands, 4 runs: 1 to 2 s each on 4 vCPUs (AMD EPYC), summing to 5 s.", "HSE06+SOC single point with band energies, 7 runs (14 atoms, 12 k-points, bands at 6 k-points, light settings): 71 s to 2.0 min each on 32 vCPUs (Intel Xeon), summing to 12 min.", "r²SCAN+SOC single point with band energies, 4 runs (14 atoms, 48 k-points, bands at 70 k-points): 78 s to 6.2 min each on 16 vCPUs (Intel Xeon), summing to 13 min.", "BoltzTraP2, band interpolation and Boltzmann transport, 3 runs (14 atoms, 8 bands): from 16 s (446 irreducible k-points) to 24 s (347 irreducible k-points) on 4 vCPUs (AMD EPYC), summing to 64 s.", "Together these used 12 vCPU-hours."]}}